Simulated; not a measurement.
{"material": "amorphous Hf₇₂Al₂₈ oxynitride with 50% N", "nominal_atomic_percent": {"Al": 11.25, "Hf": 28.94, "N": 29.9, "O": 29.9}, "how_its_cells_were_made": "The learned potential PET-MAD-S 1.6 cooled 6 melts of about 97 atoms (starting temperature 4300 to 4500 K) at 94 to 99 K/ps, with its pressure corrected to DFT's, to 45% of their starting temperature, and then to 300 K in a few ps. VASP, in r²SCAN+rVV10 without spin, then relaxed each glass's atoms and volume at 0 K. Springs kept the hot anions from pairing. So fast a quench leaves more disorder than a real glass has, and the composition may really crystallise or unmix.", "cell": "Number 5 of 6. One cell's values scatter about the glass's.", "atoms_in_the_cell": {"Al": 11, "Hf": 28, "N": 29, "O": 29}, "structure": {"method": "A learned potential's quench, last relaxed in r²SCAN+rVV10 by our DFT code.", "cubic_cell_side_angstrom": 10.682, "positions_angstrom": {"Al": [[1.76, 7.48, 9.69], [0.67, 9.95, 7.91], [10.25, 1.44, 2.76], [6.1, 6.88, 1.56], [6.8, 1.61, 1.7], [4.2, 1.39, 10.61], [10.32, 9.86, 4.87], [10.23, 4.61, 2.16], [3.85, 8.83, 0.7], [5.44, 5.99, 6.04], [0.65, 5.08, 10.48]], "Hf": [[3.41, 5.97, 1.63], [5.41, 8.35, 4.09], [2.66, 10.67, 3.03], [9.14, 9.75, 1.7], [7.67, 0.94, 4.62], [6.82, 9.54, 10.33], [2.54, 8.44, 5.61], [4.55, 0.68, 5.55], [1.3, 0.22, 0.01], [2.71, 5.44, 4.74], [1.71, 1.91, 5.48], [5.37, 3.4, 4.18], [9.38, 2.05, 10.05], [6.25, 3.74, 10.5], [8.06, 6.46, 4.53], [2.43, 3.02, 2.69], [9.7, 1.47, 7.02], [10.15, 3.98, 5.04], [7.82, 4.77, 7.77], [4.31, 3.49, 7.59], [5.44, 6.75, 9.37], [4.04, 9.72, 8.67], [8.08, 8.75, 6.83], [8.88, 6.89, 10.14], [10.41, 6.79, 7.12], [0.27, 7.29, 3.67], [6.75, 1.34, 7.95], [1.51, 2.6, 8.52]], "N": [[3.77, 1.81, 3.99], [1.23, 1.26, 3.47], [1.27, 6.73, 5.73], [8.3, 2.75, 8.21], [9.75, 5.61, 3.63], [3.2, 1.87, 6.83], [0.22, 3.37, 9.92], [0.27, 6.44, 9.08], [0.47, 2.98, 6.79], [4.48, 7.77, 2.06], [8.05, 0.13, 6.64], [9.19, 5.31, 6.34], [4.79, 10.26, 10.59], [0.46, 0.18, 6.17], [5.34, 2.48, 9.12], [6.86, 7.48, 0.03], [1.51, 3.8, 4.45], [5.2, 5.44, 0.48], [4.14, 7.14, 5.32], [5.75, 5.33, 7.8], [6.8, 2.26, 3.36], [3.64, 7.84, 9.7], [9.25, 0.07, 3.61], [3.7, 9.75, 4.53], [9.34, 8.16, 5.19], [10.22, 0.72, 1.02], [3.89, 4.51, 3.04], [0.1, 0.86, 8.86], [6.96, 7.3, 3.08]], "O": [[5.29, 2.28, 1.03], [10.25, 8.21, 2.09], [6.56, 5.01, 4.97], [5.96, 8.66, 8.57], [8.31, 7.0, 8.14], [8.9, 8.92, 10.53], [2.42, 9.29, 7.4], [4.21, 4.5, 5.78], [5.2, 0.02, 7.4], [7.74, 5.06, 9.77], [2.34, 9.57, 1.3], [2.83, 0.93, 9.41], [2.07, 6.58, 3.13], [7.2, 10.55, 1.47], [10.04, 8.78, 7.64], [7.81, 2.65, 0.62], [5.96, 2.23, 6.01], [8.96, 2.4, 5.33], [6.23, 10.17, 4.62], [1.95, 6.26, 0.29], [7.66, 0.42, 9.45], [9.81, 3.1, 2.91], [2.75, 1.46, 1.19], [9.82, 5.57, 0.74], [6.68, 7.52, 5.86], [1.22, 9.2, 9.6], [1.25, 4.27, 1.57], [1.17, 9.16, 4.13], [2.85, 4.1, 8.68]]}}, "density": {"method": "The volume that VASP's r²SCAN+rVV10 gave after the learned potential's quench.", "known_error": "It was 4% from the measured density (root mean square) in 45 oxide glasses and dense films.", "g_per_cm3": 8.4}, "thermal_conductivity": {"method": "Calculated by the harmonic theory of Allen and Feldman, in r²SCAN+rVV10 without spin, by our plane-wave PAW DFT code. That relaxed the cell's atoms again at its volume, to 0.003 eV/Å, and found its force constants by perturbation theory, at 500 eV and Γ. They were interpolated to 4×4×4 wavevectors, with the long-ranged forces of the Born charges. A mode's diffusivity sums its couplings to the others by the heat flux, and we gave that sum's delta function a Gaussian's standard deviation of 1.3 meV, which is four spacings of the lower half of the modes. The modes have Bose–Einstein statistics, and the structure is frozen at every temperature. Anharmonicity, the long free paths of sound waves, any electrons' heat and a film's interfaces are left out.", "known_error": "It usually reads low, and it failed its check on films. For about 55 bulk oxide glasses at room temperature, it gave a median 0.8 of the measured value, and 0.65 to 1.1 for eight in ten. About a quarter of those were measured as diffusivities, which we multiplied by our own heat capacities. For 19 oxide and nitride films the median was 0.8 too, but that range was 0.5 to 1.6, and it predicted the changes between one laboratory's films no better than assuming none. In–Zn and In–Ga–Zn oxides read 0.45 to 0.75, and no oxide of Hf or Zr could be checked. Other temperatures are nearly unchecked, and the cold values can be much lower still, as Si₃N₄'s was at 100 K.", "at_300_k_w_per_m_k": 0.729, "along_x_y_and_z_at_300_k_w_per_m_k": [0.751, 0.73, 0.706], "by_temperature_w_per_m_k": {"100 K": 0.342, "150 K": 0.472, "200 K": 0.581, "250 K": 0.665, "300 K": 0.729, "400 K": 0.811, "500 K": 0.858, "600 K": 0.887}}, "dielectric_response": {"method": "Perturbation theory in r²SCAN+rVV10 by our DFT code, on a shifted 2×2×2 mesh, with the ions' part from the harmonic modes at Γ. One soft mode can dominate that part in a cell.", "known_error": "These weren't themselves checked against measurements. In 356 oxide cells both constants were a median 2% above those of a method in VASP, whose static constant erred by about 25% against measured oxides. That one was 1.6 to 1.8 times too high for five of nine films with much La or Zr, and only 0.4 to 0.6 of the four highest measured constants, those of Nb₂O₅, SrTa₂O₆, LaLuO₃ and a bismuth borate.", "electronic_dielectric_constant": 5.3, "static_dielectric_constant": 19.9, "mean_born_charges_e": {"Al": 2.94, "Hf": 4.71, "N": -3.11, "O": -2.56}}, "run_times": ["r²SCAN+rVV10 relaxation, perturbation theory with a field and Allen–Feldman sums in our DFT code (97 atoms): 765 s on 16 vCPUs (AMD EPYC)."]}